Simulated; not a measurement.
{"title": "A matched pair for the selective deposition of Ru: Ru(EtCp)(dmpd), with butanal as the inhibitor, on TiN(100) and on SiO₂", "precursor": "Ru(EtCp)(dmpd) [(2,4-dimethylpentadienyl)(ethylcyclopentadienyl)ruthenium]", "inhibitor": "butanal", "co-reactant": "H₂ [hydrogen]", "series": ["Selective deposition: each precursor, after butanal, on two surfaces. The first is bare TiN(100), and the second is amorphous SiO₂ with 4.1 OH per nm²", "Selective deposition: Ru(EtCp)(dmpd) [(2,4-dimethylpentadienyl)(ethylcyclopentadienyl)ruthenium], after each inhibitor, on two surfaces. The first is bare TiN(100), and the second is amorphous SiO₂ with 4.1 OH per nm²"], "method": "Plane-wave PAW DFT, on periodic slabs. Learned potentials quenched any glass and proposed the poses and paths, and r²SCAN+rVV10 refined the lowest, so it gives the structures, bond lengths and charges. The other functionals' energies are single points on those structures, with hybrids only where the slab has a gap. A lower pose or path may exist, and only a few sorts of first reaction were searched. On a layer those were up to three sorts at what is left of the surface, and one attack on the inhibitor.", "known_errors": "Such calculations failed our test of whether they predict a measured selectivity. A kinetic rule, which we fixed beforehand, turned their energies into a call of growth on one surface, on the other, or with no selectivity. It was right for 22 of 50 published cases (44%), where always saying “no selectivity” is right for 25. Of the 25 selective cases it got 6 and had 3 backwards, and it called 9 of the other 25 selective. Where all the functionals agreed it was right for 19 of 38. On 24 further cases it got 11, as does that same guess. This tests the slabs, the energies and that rule together, and says nothing of any one energy's accuracy. The simpler comparisons of rates that are given here weren't tested themselves, and neither they nor the methods' agreement should be read as a forecast of whether or where a film grows. Each surface is one small, ideal patch, which is taken to stay as it is. A rate is that of the most reactive site that was found, however scarce, so a face with few such sites can seem as reactive as one with many. Steps, grain boundaries, dirt, later reactions, the precursor's decomposition in the gas and the growth of nuclei are left out, so a ratio of first steps' rates isn't a film's selectivity. This method's transition states missed our check against measurements: r²SCAN+rVV10 put 18 of 19, mostly of small molecules on silicon and metals, lower against the gas than experiments do, and was off by 0.38 eV on average (76% of their mean size, or 3.7 decades in a rate at 250 °C), and rev-vdW-DF2 by 0.30 eV (59%). A second check judged r²SCAN+rVV10's mean errors by pass marks that we fixed beforehand. Its measurements are mostly of small molecules, and its desorptions mostly of weakly bound ones, near 200 K. The 55 free-energy barriers to desorption from metals were 22% off, mostly too high, which passes, but is no better than guessing one value for all (rev-vdW-DF2 was 30% off, mostly too low, and misses). Without Au and Ag r²SCAN+rVV10's error is 32%, which would miss. The 31 on bare oxides and graphite were 18% off, which passes (rev-vdW-DF2 was 29% off, and misses). The 20 prefactors of desorption were 1.5 decades off, mostly too high, which only just passes, but is no better than guessing one value for all. The 16 free-energy barriers to a first reaction on metals were 26% off, mostly too low, which misses (rev-vdW-DF2 was 26% off, mostly too low, and misses). The 14 free-energy barriers to a layer's decomposition on metals were 51% off, mostly too high, which misses, and is no better than guessing one value for all (rev-vdW-DF2 was 50% off, and misses). The worst was four times too high, in a perfect layer that left its fragments no free site, and 3 more layers gave no value. The 10 chances that a precursor reacts at a collision were 4.2 decades off, too high in 8, which misses, and is no better than guessing one value for all (rev-vdW-DF2 was 4.0 decades off, too high in 8, and misses). About half of those references are our estimates from the dose that saturates a face, whereas the calculation is for its best site. The 12 chances that H₂ or CH₄ reacts at a collision with a metal were 1.6 decades off, too high in 12, which passes (rev-vdW-DF2 was 1.0 decades off, too high in 10, and passes). The 43 full layers' densities were 27% off, which misses. On metals the outcome was right for 42 of 43 molecules that react on heating, and 18 of 27 that leave whole, which misses. Another 5 of its slowest cases hadn't ended. No rate was checked for a precursor of Mo, Ru or Hf, on a native oxide, or for any precursor on a layer. The SiO₂ slab isn't in its lowest form. The values here count from the slab as it was prepared, unless they say otherwise.", "definitions": "Energies are electronic ones, in eV, with no zero-point term. A binding energy, a top and a reaction energy count from the surface and the molecule apart, and are negative where they lie lower. A reaction's top is its highest saddle, or what stands in for one, and its products may lie higher still. Its barrier is that top above the whole molecule's bound state, as it's given. No barrier was searched between that state and the gas or a path's start, so the desorption barrier is taken as the binding's size. A reaction's values are those of the site where its path was followed, and its product may lie lower at another. A table of the fastest reaction's rates takes each method's own fastest at each temperature. But on a layer each reaction's way in from the gas was followed too, and gives the top where it's the harder step. A layer's loss counts from the intact layer, with any co-reactant apart. It's that of one of the better-held molecules, so a weaker one may go sooner, and the last ones later. A method that has no value for it is given r²SCAN+rVV10's in the fates. Those and the uptakes are a freshly dosed layer's, before any co-reactant. A star marks what is bound to the surface, and ·H a molecule or ligand that has taken up a hydrogen.", "rates": {"about": "Rates are by transition-state theory, from each named method's energies on r²SCAN+rVV10's structures, with a value for each temperature. The spread is the range of the methods' logarithms. rev-vdW-DF2 and optB88-vdW are close kin, so their agreement shows little. Gases are ideal, with their translation, rigid rotation, symmetry number and spin. Calculated vibrations are r²SCAN+rVV10's harmonic ones, of the whole molecule and of the surface's light atoms that it engages. A small imaginary one counts as real, and any under 50 cm⁻¹ is raised to that. Estimated vibrations come from a rule of ours, which turns a gas's rigid motions into soft vibrations and is fitted to calculated ones, so their prefactors are only typical ones. On 919 calculated states, most of them outside that fit, it misses the free energy's thermal part by 12% on average (about 13-fold in a rate at 280 °C), and by far more with bulky ligands, so it's shifted to match a like calculated state where there is one. For a bulky precursor that is bonded or reacting on an insulator's layer, that shift instead comes from fits of ours to how tightly its structure is held, made on about 4,000 calculated states. With each face left out in turn, they miss those states' thermal part by 5% on average (about threefold in a rate at 250 °C). They're less sure in the most crowded states, and at a top that is no saddle. On a conductor's layer the same fits are used, and are less sure, since they were made on insulators. They're corrected there by half of their mean miss on the clean face, for that precursor or else for others. Every site is taken to cover 0.2 nm², to match the calculated one, to ignore its neighbours and to trap each molecule that strikes it while it's empty. Desorption follows from that by detailed balance. “At once” marks a constant over kT/h, about 10¹³ s⁻¹, where this theory fails and no spread is given. A reaction's rate is how fast an unreacted site is converted for good, if that were its only reaction. A product can fall back until its by-product leaves, or until a further step uses it up, which is assumed to take a second. Only the time that a site spends unreacted is counted, so a rate can exceed that step's. A layer's group that leaves as a molecule counts as lost only once it's in the gas. An H atom that splits off an arriving molecule on a metal is assumed not to return. The rate includes the wait for a molecule, so it can't exceed the collisions, and methods that all reach that limit may still differ on the barrier. Tunnelling, other conformers and a weakly bound molecule's free gliding are left out, so the spread isn't the whole error. These are single steps on an ideal face, and not rates of growth.", "celsius": [150, 250, 350], "pressures_Pa": {"precursor": 10, "inhibitor": 100, "co-reactant": 100}}, "surfaces": {"TiN(100)": {"is": "bare TiN(100)", "work_function_eV": {"r²SCAN+rVV10": 2.79}}, "SiO₂": {"is": "amorphous SiO₂ with 4.1 OH per nm²", "note": "This is one patch of 1.5 nm² of one glass, whose sites differ from each other and from other patches'. It has strained small rings, and hollows about 5 Å deep.", "slab's_band_edges_from_the_vacuum_eV": {"r²SCAN+rVV10": {"highest_filled": -8.15, "lowest_empty": -1.93}, "HSE06-D3(BJ)": {"highest_filled": -9.09, "lowest_empty": -1.75}}}}, "precursor_on_the_clean_surfaces": {"TiN(100)": {"cell": "1.16 nm², 104 atoms before the gas, 3×3 k-points and 510 eV", "whole_molecule": {"shortest_distances_Å": {"its H to the face's Ti": 2.2}, "bader_charge_of_the_bound_molecule_e": -0.08, "binding_energy_eV": {"r²SCAN+rVV10": -1.18, "rev-vdW-DF2": -0.95, "optB88-vdW": -1.2, "spread": "0.25 eV (21%)"}, "vibrations": "calculated", "desorption": {"log10_prefactor_per_second_at_250_C": 17.9, "log10_rate_constant_per_second": {"r²SCAN+rVV10": [4.9, 7.4, 9.0], "rev-vdW-DF2": [7.6, 9.6, 10.9], "optB88-vdW": [4.7, 7.3, 8.9], "spread": [2.9, 2.3, 2.0]}}}, "fastest_reaction_by_r²SCAN+rVV10_at_250_C": {"equation": "Ru(EtCp)(dmpd) → Ru(EtCp)* + dmpd*", "doubts": ["Some of these results are doubtful; see the notes after them."], "sort": "scission of its Ru–dmpd bond", "lengths_at_its_top_Å": {"Ru–C, parting": 4.51}, "bader_charge_of_the_gas's_atoms_at_its_end_e": -1.0, "reaction_energy_eV": {"r²SCAN+rVV10": -1.68, "rev-vdW-DF2": -1.23, "optB88-vdW": -1.62, "spread": "0.45 eV (27%)"}, "vibrations": "calculated", "log10_prefactor_per_second_at_250_C": 12.5, "notes_on_the_results": {"doubts": ["One of its bonds parts where no saddle was located, so its saddle is that of another stage.", "On its path the molecule comes near its periodic image, so the values include that contact.", "Its reaction energy is that of a lower form of the product, to which no way was calculated."]}}, "other_reactions": [{"equation": "Ru(EtCp)(dmpd) → C₁₄H₁₉Ru* + H*, by C–H scission, with the H going to the face's N", "r²SCAN+rVV10": {"reaction_energy_eV": -0.44}, "notes_on_the_results": {"doubts": ["At 250 °C its product mostly falls back."]}}, {"equation": "Ru(EtCp)(dmpd) → Ru(dmpd)* + EtCp*", "doubts": ["Some of these results are doubtful; see the notes after them."], "r²SCAN+rVV10": {"reaction_energy_eV": -2.13}, "notes_on_the_results": {"doubts": ["Another proposed path, which might be lower, came to nothing in DFT.", "On its path the molecule comes near its periodic image, so the values include that contact.", "Its reaction energy is that of a lower form of the product, to which no way was calculated."]}}, {"equation": "Ru(EtCp)(dmpd) → C₁₄H₁₉Ru* + H*, by C–H scission, on the face's metal atoms", "r²SCAN+rVV10": {"reaction_energy_eV": -0.71}}]}}, "inhibitor_on_the_clean_surfaces": {"TiN(100)": {"cell": "1.16 nm², 104 atoms before the gas, 3×3 k-points and 540 eV", "whole_molecule": {"shortest_distances_Å": {"its O to the face's Ti": 1.83, "its C to the face's Ti": 2.26}, "its_most_stretched_bond": "C–O, by 19%", "bader_charge_of_the_bound_molecule_e": -1.01, "binding_energy_eV": {"r²SCAN+rVV10": -1.59, "rev-vdW-DF2": -1.19, "optB88-vdW": -1.39, "spread": "0.40 eV (25%)"}, "vibrations": "calculated", "desorption": {"log10_prefactor_per_second_at_250_C": 18.6, "log10_rate_constant_per_second": {"r²SCAN+rVV10": [0.4, 3.9, 6.2], "rev-vdW-DF2": [5.1, 7.7, 9.4], "optB88-vdW": [2.8, 5.8, 7.9], "spread": [4.7, 3.8, 3.2]}}}, "fastest_reaction_by_r²SCAN+rVV10_at_250_C": {"equation": "butanal → C₄H₇O* + H*, by C–H scission, on the face's metal atoms", "doubts": ["Some of these results are doubtful; see the notes after them."], "sort": "scission of one of its C–H bonds on the face's metal atoms", "lengths_at_its_top_Å": {"C–H, parting": 1.64}, "bader_charge_of_the_gas's_atoms_at_its_end_e": -1.18, "vibrations": "calculated", "log10_prefactor_per_second_at_250_C": 13.5, "notes_on_the_results": {"doubts": ["By r²SCAN+rVV10 at 250 °C its H could return within a second, so its rate holds only if that H is carried off."]}}, "other_reactions": [{"equation": "butanal → C₄H₈O*, with new covalent bonds", "notes_on_the_results": {"doubts": ["At 250 °C its product mostly falls back."]}}, {"equation": "butanal → C₄H₇O* + H*, by C–H scission, with the H going to the face's N", "notes_on_the_results": {"doubts": ["At 250 °C its product mostly falls back."]}}]}, "SiO₂": {"whole_molecule": {"shortest_distances_Å": {"its O to the face's H": 1.8}, "bader_charge_of_the_bound_molecule_e": 0.05, "binding_energy_eV": {"r²SCAN+rVV10": -1.19, "rev-vdW-DF2": -1.14, "optB88-vdW": -1.36, "HSE06-D3(BJ)": -1.23, "ωB97M-V": -1.19, "spread": "0.22 eV (18%)"}, "vibrations": "calculated", "desorption": {"log10_prefactor_per_second_at_250_C": 18.0, "log10_rate_constant_per_second": {"r²SCAN+rVV10": [5.1, 7.6, 9.2], "rev-vdW-DF2": [5.7, 8.1, 9.6], "optB88-vdW": [3.0, 5.9, 7.8], "HSE06-D3(BJ)": [4.6, 7.2, 8.9], "ωB97M-V": [5.1, 7.6, 9.2], "spread": [2.7, 2.2, 1.8]}}}, "fastest_reaction_by_r²SCAN+rVV10_at_250_C": {"equation": "O–H* + butanal → O–(butanal·H)*", "doubts": ["Some of these results are doubtful; see the notes after them."], "sort": "addition of the face's O–H across its C=O bond", "lengths_at_its_top_Å": {"O–H, parting": 1.63, "H–O, forming": 1.02, "C–O, forming": 2.07}, "bader_charge_of_the_gas's_atoms_at_its_end_e": -0.03, "vibrations": "calculated", "log10_prefactor_per_second_at_250_C": 12.4, "notes_on_the_results": {"doubts": ["By r²SCAN+rVV10 at 250 °C its product mostly falls back, so its rate rests on the assumed further step, and would be higher if that is quicker."]}}, "other_reactions": [{"equation": "butanal → C₄H₈O*, with new covalent bonds"}]}}, "inhibitor_layers": {"TiN(100)": {"form": "a layer of C₄H₇O from butanal, held by O–Ti bonds (butanal → C₄H₇O* + ½ H₂)", "molecules_in_the_cell": 10, "molecules_per_nm2": 5.6, "height_Å": 6.5, "bonds_to_the_face": {"O–Ti": {"for_each_molecule": 1.0, "mean_Å": 1.87}, "C–Ti": {"for_each_molecule": 0.2, "mean_Å": 2.59}}, "share_of_the_face_hidden_from_above": 0.99, "widest_opening_from_above_Å": 0.6, "widest_opening_with_one_missing_Å": 0.5, "energy_of_adding_the_first_eV": {"r²SCAN+rVV10": -1.5, "rev-vdW-DF2": -1.24, "optB88-vdW": -1.39, "spread": "0.26 eV (17%)"}, "loss_by_H₂": {"equation": "C₄H₇O* + H₂ → butanal + H*", "doubts": ["Some of these results are doubtful; see the notes after them."], "note": "In r²SCAN+rVV10 its top is crossed far faster than this, and the rate is set by the escape of what leaves.", "reaction_energy_with_the_by_product_adsorbed_eV": {"r²SCAN+rVV10": 0.52, "rev-vdW-DF2": 0.58, "optB88-vdW": 0.53, "spread": "0.06 eV (12%)"}, "reaction_energy_with_the_by_product_in_the_gas_eV": {"r²SCAN+rVV10": 1.76, "rev-vdW-DF2": 1.54, "optB88-vdW": 1.75, "spread": "0.22 eV (12%)"}, "vibrations": "calculated", "log10_rate_per_molecule_per_second": {"r²SCAN+rVV10": [-11.5, -7.4, -4.7], "rev-vdW-DF2": [-8.9, -5.3, -3.1], "optB88-vdW": [-11.4, -7.3, -4.7], "spread": [2.6, 2.1, 1.6]}, "notes_on_the_results": {"doubts": ["The layer is crowded, in that its weakest molecule gains 0.4 eV less than a lone one in r²SCAN+rVV10. Any one molecule's loss can relieve that, so a fast loss may only thin the layer."]}}}, "SiO₂": {"no_layer": "No layer was built, since by r²SCAN+rVV10 the whole molecule leaves within a second even at 100 °C, and no reaction that was found would leave a lasting product within an hour at 1 kPa and up to 400 °C."}}, "precursor_on_a_full_layer": {"TiN(100)": {"cell": "1.78 nm², with 280 atoms in the slab and its layer, 2×2 k-points and a cutoff of 540 eV", "not_searched": ["The clean face's reaction Ru(EtCp)(dmpd) → C₁₄H₁₉Ru* + H*, by C–H scission, on the face's metal atoms wasn't searched here.", "The clean face's reaction Ru(EtCp)(dmpd) → C₁₄H₁₉Ru* + H*, by C–H scission, with the H going to the face's N wasn't searched here."], "whole_molecule": {"shortest_distances_Å": {"its H to an inhibitor's H": 2.16}, "height_of_its_Ru_above_the_undisturbed_layer's_highest_heavy_atom_Å": 1.8, "bader_charge_of_the_bound_molecule_e": 0.0, "binding_energy_eV": {"r²SCAN+rVV10": -0.57, "rev-vdW-DF2": -0.52, "optB88-vdW": -0.85, "spread": "0.33 eV (58%)"}, "vibrations": "estimated", "desorption": {"log10_rate_constant_per_second": {"r²SCAN+rVV10": ["at once", "at once", "at once"], "rev-vdW-DF2": ["at once", "at once", "at once"], "optB88-vdW": [10.1, 11.8, 12.9]}}}}}, "precursor_on_a_layer_with_one_molecule_missing": {"TiN(100)": {"cell": "1.78 nm², with 268 atoms in the slab and its layer, 2×2 k-points and a cutoff of 540 eV", "not_searched": ["The clean face's reaction Ru(EtCp)(dmpd) → C₁₄H₁₉Ru* + H*, by C–H scission, on the face's metal atoms wasn't searched here.", "The clean face's reaction Ru(EtCp)(dmpd) → C₁₄H₁₉Ru* + H*, by C–H scission, with the H going to the face's N wasn't searched here."], "whole_molecule": {"shortest_distances_Å": {"its H to an inhibitor's H": 2.15}, "height_of_its_Ru_above_the_undisturbed_layer's_highest_heavy_atom_Å": 1.0, "bader_charge_of_the_bound_molecule_e": 0.02, "binding_energy_eV": {"r²SCAN+rVV10": -0.8, "rev-vdW-DF2": -0.58, "optB88-vdW": -0.94, "spread": "0.36 eV (45%)"}, "vibrations": "estimated", "desorption": {"log10_prefactor_per_second_at_250_C": 18.9, "log10_rate_constant_per_second": {"r²SCAN+rVV10": [10.7, 12.3, "at once"], "rev-vdW-DF2": ["at once", "at once", "at once"], "optB88-vdW": [9.1, 11.0, 12.2]}}}}}, "comparison": {"about": "These are calculated steps on ideal slabs, and no forecast of whether or where a film grows, even where the methods agree. A rule that we built on such steps called 22 of 50 published cases of selective deposition rightly (44%), where always saying “no selectivity” gets 25. What follows comes from the same states as the rates above. The precursor's uptake is how often an empty site gains it for at least a second. Where the bound molecule stays that long, every collision is assumed to count, less any that a calculated saddle before that state turns back. Otherwise it's the collisions times the chance of its likeliest reaction that leaves its central atom there. It has a range where a product can fall back or carry that atom off, or where the whole molecule, if it ignored its neighbours, would fill most sites but leaves within a second, as the further step that uses that state up takes a second or no time. Where r²SCAN+rVV10 has a by-product leave within that second, its calculated exit is the further step, and gives no range. By our own criterion the inhibitor stays where a lone molecule takes the layer's form within 100 s at 100 Pa, and then can't return to the gas within a second. A form that loses an H to a metal, or an acidic one to a bare metallic nitride's N or a metal's adsorbed O (whose hop to the metal is assumed), stays instead unless it's over 0.2 eV uphill in free energy, with that H adsorbed or gone as H₂ at 0.1 Pa, and always where we lack the H's energy. The layer is then taken to be complete, unless heat removes one of its molecules, or takes one over the top of a scission on a metal (other than a β hydrogen's), within a second, which may only thin it, and the precursor then has no rate. Nor has it where a form that wouldn't last crosses such a top, or loses one of two fragments other than H, sooner than it returns to the gas. Otherwise, where no form stays the surface is taken to be clean, though a few molecules may still break there, and where only another form does, whose layer wasn't calculated, the precursor has no rate. A layer is full by our own cut-off on what a further molecule gains, and a missing molecule's site is as it was before the inhibitor came. Further bonds, cross-links and reactions of a molecule's leftover ligands are left out, and only a few sorts of loss were searched. A form that has given off a by-product is assumed not to return, though on a hydroxylated oxide it might, by taking a neighbouring OH's proton.", "the_inhibitor's_fate": {"TiN(100)": {"note": "These leave out its decomposition, which has no calculated rate.", "r²SCAN+rVV10": ["stays unless it decomposes", "stays unless it decomposes", "stays unless it decomposes"], "rev-vdW-DF2": ["stays unless it decomposes", "stays unless it decomposes", "stays unless it decomposes"], "optB88-vdW": ["stays unless it decomposes", "stays unless it decomposes", "stays unless it decomposes"]}, "SiO₂": {"r²SCAN+rVV10": ["reacts too slowly to stay", "reacts too slowly to stay", "reacts too slowly to stay"], "rev-vdW-DF2": ["reacts too slowly to stay", "reacts too slowly to stay", "reacts too slowly to stay"], "optB88-vdW": ["reacts too slowly to stay", "reacts too slowly to stay", "reacts too slowly to stay"], "HSE06-D3(BJ)": ["reacts too slowly to stay", "reacts too slowly to stay", "reacts too slowly to stay"], "ωB97M-V": ["reacts too slowly to stay", "reacts too slowly to stay", "reacts too slowly to stay"]}}, "log10_of_the_precursor's_uptake_on_TiN(100)_over_that_on_SiO₂": {"without the inhibitor": {"r²SCAN+rVV10": ["-6.9 to 3.4", "0.4 to 2.6", "-0.7 to 1.1"], "rev-vdW-DF2": ["-10.3 to 2.4", "-1.4 to 1.2", "-2.4 to 0.0"], "optB88-vdW": ["-5.8 to -1.6", -1.4, -2.4], "spread": [5.0, 4.0, 3.5]}}, "at_250_C": {"the inhibitor": "By r²SCAN+rVV10, on TiN(100) the inhibitor stays unless it decomposes, and on SiO₂ it reacts too slowly to stay. On TiN(100) the layer's form lasts only if the H that it loses is carried off. On TiN(100) no rate is given for the layer's loss by heat.", "without the inhibitor": "By r²SCAN+rVV10, on TiN(100) the precursor is taken up by reacting (Ru(EtCp)(dmpd) → Ru(EtCp)* + dmpd*), at about 10^-3 s⁻¹, or at about 10^0 s⁻¹ if the product of another path (Ru(EtCp)(dmpd) → C₁₄H₁₉Ru* + H*, by C–H scission, with the H going to the face's N), which can fall back, is used up at once. On TiN(100) part of that reaction's way has no calculated top, so the rate may be too high. On SiO₂ the precursor is taken up by reacting (O–H* + Ru(EtCp)(dmpd) → O–Ru(EtCp)* + Hdmpd), at very roughly 10^-3 s⁻¹. On SiO₂ the top is approximate, so the rate is rough. Its calculated uptake is left undecided between the two by r²SCAN+rVV10 and rev-vdW-DF2, but at least tenfold faster on SiO₂ by optB88-vdW."}}}